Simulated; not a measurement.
{"material": "amorphous SiO₂/largely crystalline HfO₂ with an oxide layer of 50% B and 50% Bi", "family": "dipole layers between amorphous silica and largely crystalline hafnia", "design": {"dopant": "Bi", "codopant": "B", "share": 50}, "added_cations_1e14_per_cm2": {"B": 3.63, "Bi": 3.63}, "method": "Learned potentials made this structure. NEP89 quenched the two films, and PET-MAD relaxed them, and then, with every mass set to 25 u, melted the middle of the stack at 5000 K, held it at 3200 K for 4.5 ps, cooled it to 1400 K in 9 ps and then to 100 K, and relaxed it. r²SCAN at 500 eV (PAW, Γ point, dipole correction) then relaxed it for up to 12 steps, towards 0.12 eV/Å. Atoms tagged 0 stayed where the potentials put them, and those tagged 2 moved as one body. The undoped stacks' and crystalline oxides' values were calculated beforehand in the DFT code, with the same PAW files. A threshold shift is the vacuum step of a blank, which is the same stack with a layer of HfO₂, less this stack's.", "check_against_measurements": "This method missed its check: for six elements, differences between mean shifts were 0.32 V off, where 0.25 was allowed and predicting no change gives 0.44. That supports a large change's direction, and not its size. The other quantities are unchecked. No measured shift was compared for B. No measured shift was compared for Bi.", "limits": "There is no silicon channel, gate metal or fixed charge, and the layer was put at the interface by hand. The potentials have no explicit long-range electrostatics. PET-MAD's energies favour large dipoles more than r²SCAN's do, so it probably exaggerates differences between layers. The slab's free faces can set its gap. The melt's height is fixed by an assumed volume for each oxide, which the added thickness mostly repeats.", "note": "This is one small glass. Its step scatters from glass to glass by 0.6 to 1.2 V, depending on the layer, so only the mean of many is a prediction. A state's shares are as the DFT code divides it among the atoms, and another division would give other shares.", "zero_of_the_shifts": "The blank only adds HfO₂ to HfO₂, which should shift nothing, yet its vacuum step lies 0.26 ± 0.05 V from that of the stack with no layer, for an unknown cause. So the zero of these shifts is unsure by about that much, and those from the blank were mostly more negative than the measured ones.", "threshold_shift_of_all_cells_V": {"mean": -0.601, "standard_error": 0.066, "cells": 128, "mean_from_the_stack_with_no_layer": -0.336}, "r2SCAN": {"vacuum_step_hafnia_less_silica_eV": -0.918, "slab_gap_eV": 3.579, "highest_filled_state_shares": {"O": 0.96, "Si": 0.0, "Hf": 0.04, "Bi": 0.0, "B": 0.0}, "lowest_empty_state_shares": {"O": 0.41, "Si": 0.01, "Hf": 0.08, "Bi": 0.5, "B": 0.01}, "threshold_shift_V": -0.448, "largest_force_left_eV_per_angstrom": 0.058, "dopants": {"B": {"effective_coordination_number": 2.99, "oxygen_bond_angstrom": 1.366, "share_of_its_oxygens_on_Si": 0.27, "share_of_its_oxygens_on_Hf": 0.55}, "Bi": {"effective_coordination_number": 3.83, "oxygen_bond_angstrom": 2.231, "share_of_its_oxygens_on_Si": 0.27, "share_of_its_oxygens_on_Hf": 0.73}}, "Si_O_Si_bridges": 43, "oxygens_on_one_Si": 10, "O_O_bonds": 0}, "structure_from_the_learned_potentials": {"cell_angstrom": [10.5, 10.5, 29.0], "elements": "O O O O O Si Si O Si Si Si Si O O O O O O Si O O O Si O Si Si O Si Si O O O O O O Si O O O O Si O O O O Si Si Si O O O Si Si Si O O O O O O O Si O O O Si O O Si Si O O Hf O O O Hf Hf O O O O Hf O O Hf O O Hf O Hf O O O Hf O O O O O Hf Hf O O O O O O O Hf O O O O O O O Hf Hf Hf Hf O O O O O Hf O O Hf Hf O O Hf Hf O O Hf Hf O Hf Hf O O Bi O O Bi O B O Bi B O Bi O B B O O O O O O", "tags": "00011101110100101100001110110011101000110001010010101100001001111000111112211211212111211122221112222112222221121112112221112222221211211211122111111111111111111111", "positions_angstrom": [[0.65, 7.372, 8.604], [7.923, 1.244, 8.832], [8.606, 9.774, 5.819], [9.053, 4.497, 14.643], [2.625, 9.312, 10.573], [8.06, 6.565, 9.901], [7.054, 9.508, 6.262], [7.052, 6.884, 11.091], [8.213, 2.785, 9.184], [6.119, 6.015, 12.035], [3.577, 5.791, 7.194], [6.127, 8.688, 13.62], [9.646, 9.429, 8.127], [1.666, 3.479, 5.267], [9.047, 7.785, 10.099], [0.365, 2.667, 7.365], [10.307, 4.198, 12.245], [2.0, 6.791, 10.794], [6.63, 6.561, 6.997], [2.725, 1.775, 6.889], [2.504, 6.864, 6.595], [7.392, 6.573, 8.442], [2.51, 1.117, 12.788], [1.44, 1.008, 11.525], [7.016, 3.101, 11.907], [6.426, 0.661, 8.57], [5.646, 0.466, 10.01], [10.056, 4.222, 10.644], [10.016, 9.482, 6.559], [9.395, 3.806, 5.494], [9.606, 2.802, 10.006], [8.84, 5.211, 10.243], [6.047, 9.724, 12.378], [0.58, 0.2, 6.376], [5.945, 1.938, 12.208], [1.262, 1.297, 7.378], [8.175, 3.65, 7.808], [7.003, 2.709, 5.568], [7.076, 3.22, 10.282], [2.935, 4.403, 11.144], [0.353, 3.848, 6.219], [1.536, 0.612, 8.807], [5.041, 6.431, 7.286], [3.867, 0.525, 12.144], [3.737, 4.37, 6.448], [2.292, 8.112, 11.673], [5.783, 1.675, 5.877], [3.136, 2.977, 5.883], [8.334, 2.641, 12.729], [4.432, 2.27, 5.15], [2.674, 2.623, 13.245], [7.929, 3.869, 6.221], [2.206, 5.384, 10.063], [1.511, 10.462, 10.284], [6.676, 9.743, 7.835], [6.801, 7.912, 6.092], [5.627, 1.62, 7.512], [6.175, 0.134, 5.436], [3.547, 7.835, 12.616], [0.434, 5.36, 6.835], [0.163, 8.031, 6.142], [10.19, 8.507, 9.3], [0.152, 9.6, 10.382], [6.738, 4.592, 12.502], [1.021, 8.391, 12.624], [0.928, 6.899, 7.048], [2.892, 5.455, 8.626], [7.207, 5.324, 6.11], [5.383, 0.52, 11.633], [9.535, 3.46, 13.487], [0.81, 4.668, 9.792], [6.858, 1.616, 20.172], [1.317, 4.758, 19.782], [1.573, 0.179, 21.837], [10.317, 8.284, 23.847], [7.587, 4.044, 18.894], [3.222, 3.865, 14.621], [3.32, 1.596, 22.32], [0.524, 9.686, 19.312], [8.226, 8.379, 17.586], [6.822, 0.226, 23.792], [1.883, 3.373, 16.157], [10.318, 6.844, 22.323], [3.188, 6.898, 20.186], [1.92, 0.228, 14.039], [8.537, 5.63, 19.695], [5.069, 7.959, 22.033], [3.407, 1.138, 20.252], [1.549, 0.939, 19.573], [9.966, 4.133, 19.746], [5.07, 9.432, 23.422], [8.58, 5.43, 21.838], [3.319, 0.226, 23.793], [8.566, 7.956, 22.036], [3.473, 2.681, 17.464], [5.185, 6.638, 17.662], [2.56, 7.885, 15.66], [6.816, 8.285, 23.85], [5.069, 2.71, 22.03], [6.821, 5.475, 23.792], [5.07, 4.182, 23.42], [1.522, 7.851, 19.138], [10.213, 0.103, 15.942], [10.322, 5.475, 23.797], [3.32, 5.477, 23.795], [3.32, 8.286, 23.848], [8.58, 0.179, 21.838], [1.572, 5.429, 21.838], [10.322, 0.224, 23.795], [3.846, 6.948, 14.354], [9.43, 3.011, 17.141], [8.57, 2.708, 22.035], [10.359, 1.675, 20.235], [1.596, 5.937, 18.222], [3.164, 8.854, 18.419], [1.569, 7.957, 22.036], [4.648, 1.113, 17.906], [0.359, 2.032, 16.143], [3.318, 6.847, 22.322], [6.817, 6.846, 22.323], [1.57, 9.432, 23.422], [2.066, 3.075, 19.103], [4.327, 4.437, 17.887], [8.598, 6.031, 17.58], [5.074, 0.183, 21.837], [10.321, 3.035, 23.844], [8.57, 9.43, 23.422], [6.818, 3.036, 23.846], [1.572, 2.707, 22.033], [1.572, 4.181, 23.422], [9.714, 9.695, 17.655], [3.322, 3.035, 23.847], [6.834, 6.669, 20.159], [5.053, 7.389, 19.459], [6.819, 1.598, 22.322], [10.394, 6.712, 20.134], [10.42, 2.328, 14.234], [8.573, 4.181, 23.422], [5.274, 0.504, 19.675], [7.867, 7.047, 15.63], [8.62, 2.346, 19.379], [10.321, 1.594, 22.32], [5.071, 5.432, 21.836], [5.022, 8.757, 14.806], [10.45, 9.903, 13.564], [9.824, 8.1, 14.789], [1.782, 1.032, 17.496], [3.32, 9.736, 16.486], [2.187, 5.682, 14.5], [3.945, 5.002, 11.8], [4.352, 2.688, 15.699], [0.834, 6.481, 15.989], [8.478, 7.976, 14.792], [8.682, 0.743, 18.274], [7.858, 4.237, 16.436], [5.918, 7.04, 13.31], [4.665, 5.496, 17.097], [8.197, 7.203, 16.96], [4.528, 5.462, 15.723], [7.71, 8.817, 14.039], [4.175, 5.013, 13.147], [5.749, 9.177, 19.34], [4.852, 5.717, 11.065], [0.568, 8.157, 17.391]]}, "structure_after_r2SCAN": {"cell_angstrom": [10.5, 10.5, 29.0], "elements": "O O O O O Si Si O Si Si Si Si O O O O O O Si O O O Si O Si Si O Si Si O O O O O O Si O O O O Si O O O O Si Si Si O O O Si Si Si O O O O O O O Si O O O Si O O Si Si O O Hf O O O Hf Hf O O O O Hf O O Hf O O Hf O Hf O O O Hf O O O O O Hf Hf O O O O O O O Hf O O O O O O O Hf Hf Hf Hf O O O O O Hf O O Hf Hf O O Hf Hf O O Hf Hf O Hf Hf O O Bi O O Bi O B O Bi B O Bi O B B O O O O O O", "tags": "00011101110100101100001110110011101000110001010010101100001001111000111112211211212111211122221112222112222221121112112221112222221211211211122111111111111111111111", "positions_angstrom": [[0.65, 7.372, 8.604], [7.923, 1.244, 8.832], [8.606, 9.774, 5.819], [9.126, 4.547, 14.591], [2.677, 9.308, 10.527], [8.083, 6.565, 9.888], [7.054, 9.508, 6.262], [7.1, 6.849, 11.102], [8.228, 2.782, 9.18], [6.16, 5.966, 12.024], [3.577, 5.791, 7.194], [6.22, 8.669, 13.551], [9.646, 9.429, 8.127], [1.666, 3.479, 5.267], [9.051, 7.799, 10.092], [0.365, 2.667, 7.365], [10.349, 4.217, 12.211], [2.007, 6.794, 10.79], [6.63, 6.561, 6.997], [2.725, 1.775, 6.889], [2.504, 6.864, 6.595], [7.392, 6.573, 8.442], [2.578, 1.129, 12.767], [1.504, 0.993, 11.516], [7.078, 3.072, 11.916], [6.426, 0.661, 8.57], [5.642, 0.476, 9.997], [10.079, 4.221, 10.615], [10.016, 9.482, 6.559], [9.395, 3.806, 5.494], [9.625, 2.795, 9.993], [8.873, 5.21, 10.199], [6.114, 9.687, 12.302], [0.58, 0.2, 6.376], [6.02, 1.899, 12.222], [1.262, 1.297, 7.378], [8.175, 3.65, 7.808], [7.003, 2.709, 5.568], [7.107, 3.212, 10.292], [2.97, 4.405, 11.113], [0.353, 3.848, 6.219], [1.536, 0.612, 8.807], [5.041, 6.431, 7.286], [3.93, 0.499, 12.157], [3.737, 4.37, 6.448], [2.369, 8.117, 11.642], [5.783, 1.675, 5.877], [3.136, 2.977, 5.883], [8.406, 2.629, 12.731], [4.432, 2.27, 5.15], [2.756, 2.65, 13.168], [7.929, 3.869, 6.221], [2.213, 5.389, 10.06], [1.547, 10.448, 10.274], [6.676, 9.743, 7.835], [6.801, 7.912, 6.092], [5.627, 1.62, 7.512], [6.175, 0.134, 5.436], [3.662, 7.804, 12.523], [0.434, 5.36, 6.835], [0.163, 8.031, 6.142], [10.201, 8.512, 9.3], [0.194, 9.58, 10.391], [6.797, 4.558, 12.512], [1.157, 8.434, 12.649], [0.928, 6.899, 7.048], [2.892, 5.455, 8.626], [7.207, 5.324, 6.11], [5.435, 0.503, 11.621], [9.6, 3.482, 13.464], [0.834, 4.66, 9.767], [7.105, 1.675, 20.06], [1.559, 4.809, 19.687], [1.819, 0.246, 21.735], [10.563, 8.351, 23.745], [7.811, 4.121, 18.847], [3.331, 3.872, 14.551], [3.566, 1.662, 22.218], [0.799, 9.716, 19.236], [8.411, 8.437, 17.509], [7.068, 0.293, 23.69], [2.027, 3.391, 16.101], [10.564, 6.911, 22.221], [3.426, 6.929, 20.084], [2.007, 0.285, 14.049], [8.775, 5.707, 19.614], [5.315, 8.026, 21.931], [3.652, 1.209, 20.143], [1.78, 0.993, 19.505], [10.209, 4.2, 19.663], [5.316, 9.499, 23.32], [8.827, 5.497, 21.736], [3.566, 0.293, 23.691], [8.812, 8.023, 21.934], [3.666, 2.678, 17.376], [5.458, 6.6, 17.58], [2.673, 7.924, 15.564], [7.062, 8.352, 23.748], [5.315, 2.777, 21.928], [7.067, 5.542, 23.69], [5.316, 4.248, 23.318], [1.775, 7.891, 19.038], [10.39, 0.105, 15.878], [10.568, 5.542, 23.695], [3.566, 5.544, 23.693], [3.566, 8.353, 23.746], [8.827, 0.246, 21.736], [1.818, 5.496, 21.736], [10.568, 0.291, 23.693], [3.933, 6.954, 14.291], [9.596, 3.086, 17.078], [8.816, 2.774, 21.933], [10.598, 1.74, 20.148], [1.823, 5.964, 18.102], [3.434, 8.81, 18.262], [1.815, 8.024, 21.934], [4.874, 1.13, 17.799], [0.506, 2.051, 16.109], [3.564, 6.913, 22.22], [7.063, 6.913, 22.221], [1.816, 9.498, 23.32], [2.265, 3.113, 19.004], [4.552, 4.417, 17.79], [8.787, 6.091, 17.491], [5.32, 0.25, 21.735], [10.568, 3.102, 23.742], [8.816, 9.497, 23.32], [7.064, 3.103, 23.744], [1.819, 2.774, 21.931], [1.818, 4.248, 23.32], [9.928, 9.71, 17.609], [3.568, 3.102, 23.745], [7.081, 6.751, 20.061], [5.287, 7.432, 19.347], [7.065, 1.664, 22.22], [10.646, 6.77, 20.033], [10.506, 2.376, 14.226], [8.819, 4.248, 23.32], [5.516, 0.564, 19.575], [7.909, 7.095, 15.592], [8.873, 2.425, 19.303], [10.567, 1.661, 22.218], [5.317, 5.498, 21.734], [5.132, 8.774, 14.748], [10.535, 9.92, 13.582], [9.898, 8.101, 14.758], [1.983, 1.046, 17.417], [3.504, 9.772, 16.356], [2.295, 5.692, 14.433], [4.014, 4.985, 11.725], [4.474, 2.668, 15.583], [0.962, 6.491, 15.943], [8.552, 7.979, 14.735], [8.997, 0.824, 18.191], [7.988, 4.299, 16.411], [5.987, 7.019, 13.284], [4.866, 5.491, 17.012], [8.33, 7.256, 16.896], [4.649, 5.482, 15.648], [7.805, 8.803, 13.938], [4.279, 5.017, 13.07], [5.961, 9.23, 19.252], [4.94, 5.659, 10.985], [0.763, 8.18, 17.318]]}, "run_times": ["melt and quench of 2 cells with the learned potential PET-MAD, 64 runs (164 atoms): 2,165 to 8,249 s each on 4 vCPUs (AMD EPYC, Intel Xeon).", "r²SCAN relaxation, 128 runs (164 atoms): 113 to 926 s each on 16 vCPUs (AMD EPYC, Intel Xeon).", "HSE06 single point, 4 runs (164 atoms): 850 to 1,168 s each on 16 vCPUs (Intel Xeon)."]}